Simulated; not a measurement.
{"formula": "CsTa3O6(SeO3)2", "space_group": "P-3m1", "property": "relaxed structure and ground state", "method": {"name": "rev-vdW-DF2", "program": "VASP 6.6.1", "in_general": "The crystal is relaxed with density functional theory in VASP, a plane-wave PAW code, using rev-vdW-DF2, a nonlocal van der Waals functional, with spin. DFT starts from a learned potential's guess (PET-MAD or PET-OMat) where that lies near the starting structure, and from the starting structure too where the guess goes far. A few collinear magnetic orders are tried wherever a moment survives, and the relaxation keeps the starting symmetry unless such an order lowers it. All this is at 0 K, for perfectly ordered crystals, without zero-point energy, spin–orbit coupling or a Hubbard U. VASP gives the energies, forces and stresses, and our own optimiser moves the atoms and the cell, with the stress corrected for the finite cutoff."}, "values": {"volume_Å3_per_atom": 15.71, "density_g_per_cm3": 6.02, "formation_energy_eV_per_atom": -2.255, "band_gap_eV": 2.61, "least_direct_gap_eV": 2.61, "magnetic_order": "none"}, "structure": {"cell": {"a": 5.579, "c": 10.492}, "sites": [["Cs", "1a", 0, 0, 0], ["Ta", "1b", 0, 0, 0.5], ["Ta", "2d", "1/3", "2/3", 0.2967], ["Se", "2d", "1/3", "2/3", 0.7536], ["O", "6i", 0.1658, 0.8342, 0.3897], ["O", "6i", 0.4935, 0.5065, 0.83]], "relaxed_in": "rev-vdW-DF2", "starting_structure": "a measured one from the Crystallography Open Database", "before_relaxation": {"space_group": "P-3m1", "cell": {"a": 5.515, "c": 10.571}, "sites": [["Cs", "1a", 0, 0, 0], ["Ta", "1b", 0, 0, 0.5], ["Ta", "2d", "1/3", "2/3", 0.3004], ["Se", "2d", "1/3", "2/3", 0.7527], ["O", "6i", 0.166, 0.834, 0.3913], ["O", "6i", 0.4934, 0.5066, 0.8253]]}}, "measured": ["Measured at an unlisted temperature: a = 5.515 Å and c = 10.571 Å (Cao et al., Inorganic Chemistry, 2015; COD 4343180). The relaxed volume is 1.6% larger. In the measured cell, the relaxed fractional coordinates put every atom within 0.05 Å of its measured place."], "notes_on_the_results": {"notes": ["Relaxed CsTa₃O₆(SeO₃)₂: space group P-3m1, 18 atoms in the primitive cell, 15.71 Å³ per atom, 6.02 g/cm³", "Neighbours: Cs has 12 O at 3.31 Å. Ta1 has 6 O at 1.98 Å [TaO₆ octahedron]. Ta2 has 6 O (3 at 1.89 and 3 at 2.14 Å) [TaO₆ octahedron, uneven bonds, angles 85 to 96°]. Se has 3 O at 1.74 Å [SeO₃ trigonal pyramid]. O1 has 2 Ta at 1.89 and 1.98 Å (175° apart). O2 has 1 Se at 1.74 Å, 1 Ta at 2.14 Å (Se–O–Ta 114°) and 2 Cs at 3.31 Å. The shortest Ta–Ta distance is 3.86 Å.", "Formation energy: −2.255 eV per atom, from bcc Cs (space group Im-3m), bcc Ta (space group Im-3m), trigonal Se (space group P3_121) and O₂ molecules.", "Magnetism: no moments survive from a start with parallel spins.", "Band gap (rev-vdW-DF2): 2.61 eV, direct, at Γ."]}, "run_times": {"this_calculation": ["VASP, rev-vdW-DF2 single point, 2 runs (18 atoms): 1.8 min (81 k-points) and 3.9 min (36 k-points, spin-polarised, light settings) on 32 vCPUs (AMD EPYC).", "The learned potential PET-OMat, finite-difference Hessian to precondition DFT's relaxation (18 atoms): 9 s on 4 vCPUs (Intel Xeon).", "VASP, rev-vdW-DF2 relaxation (18 atoms, 36 k-points, 4 steps): 4.6 min on 32 vCPUs (AMD EPYC).", "VASP, rev-vdW-DF2 single point with band energies (18 atoms, 48 k-points, bands at 54 k-points): 2.5 min on 32 vCPUs (AMD EPYC).", "Together these used 6.9 vCPU-hours."]}}